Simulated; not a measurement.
{"formula": "LiTaO3", "space_group": "R3c", "property": "a dopant's or impurity's charge states, levels and formation energy", "of": {"defect": "Ce on Li's site"}, "series": ["Guests on Li's site in LiTaO3 (R3c)", "Ce on Li's site in different crystals"], "results": {"r²SCAN": {"method": {"name": "r²SCAN supercell at one k-point, searched from several starting structures in PBEsol, corrected for its size, and set against HSE06's band edges, with the energies of the states that are stable or nearly so from a larger supercell of 190 atoms", "program": "VASP 6.6.1 for the supercells and the alignment of the band edges, and our DFT code for the host's permittivities, gap in HSE06 and competing phases, with our own scripts for the search, the relaxations and the size correction", "known_error": "Levels of a 4f shell weren't checked against measurement. In r²SCAN, Eu's lay 1.1 and 2.9 eV nearer the valence band, in two crystals, than an empirical model of spectra puts them. Formation energies were checked only for 8 interstitial 3d metals in Si, and were 0.43 eV (16%) from measured ones on average, and mostly too low.", "formation_energies": "They are VASP's, all lowered by 0.09 eV, which is our DFT code's difference from it on single points at a charge of +3, each with its own elements. That is because VASP's PAW files here are lighter."}, "values": {"host_band_gap_in_HSE06_eV": 5.44, "stable_charges": [3, 2, 1, 0], "further_charges_may_be_stable": true, "transition_levels": [{"charges": "+3/+2", "above_valence_band_eV": 3.12, "below_conduction_band_eV": 2.32}, {"charges": "+2/+1", "above_valence_band_eV": 5.04, "below_conduction_band_eV": 0.39}, {"charges": "+1/0", "above_valence_band_eV": null, "below_conduction_band_eV": null}], "formation_energy_with_fermi_level_at_valence_band_top_eV": {"+3": -10.27, "+2": -7.15, "+1": -2.1, "0": null}, "formation_energy_with_fermi_level_in_mid_gap_eV": -2.11, "growth_for_these_energies": {"favours_the_defect": "most", "chemical_potentials_from_elements_at_0_K_eV": {"Ce": -3.32, "Li": -1.49}, "in_equilibrium_with": ["solid LiTaO₂ (structure by analogy)", "solid CeTaO₄ from the Materials Project"]}, "unpaired_electrons": {"+3": 0, "+2": 1, "+1": 0}, "capture_of_a_carrier": {"charge_before": 2, "captures": "hole", "zero_phonon_line_eV": 3.12, "relaxation_energy_eV": 0.85, "mean_phonon_energy_meV": 68, "huang_rhys_factor": 12.5, "classical_barrier_to_nonradiative_capture_eV": 1.52, "emission_peak_if_radiative_eV": 2.27, "emission_width_at_300_K_eV": 0.61}}, "bader_charges": {"method": "Bader's partition of r²SCAN's density in our DFT code, on VASP's structures and spins, in units of e. They are usually much smaller than formal charges.", "by_the_cell's_charge": {"+3": {"guest": 2.4, "atom_that_it_replaces": 0.91, "nearest_neighbours": [{"element": "O", "count": 6, "mean_charge": -1.28, "in_the_perfect_crystal": -1.32}]}, "+2": {"guest": 2.14, "atom_that_it_replaces": 0.91, "nearest_neighbours": [{"element": "O", "count": 6, "mean_charge": -1.31, "in_the_perfect_crystal": -1.32}]}, "+1": {"guest": 2.12, "atom_that_it_replaces": 0.91, "nearest_neighbours": [{"element": "O", "count": 9, "mean_charge": -1.32, "in_the_perfect_crystal": -1.32}]}}}, "second_code": {"method": "Our DFT code repeated the stable states in r²SCAN as single points on VASP's structures and spins, with its own PAW files and its own energies of the elements. It then searched each for a lower electronic state, with the spin free and the atoms held. The structures, the band edges, any change in a larger supercell and any hydrogen-like estimate are taken from the first calculation, so those aren't checked.", "levels_above_valence_band": {"(+3/+2)": {"VASP_eV": 3.12, "dft_eV": 3.14, "difference_as_percent_of_the_gap": 0.4}, "(+2/+1)": {"VASP_eV": 5.04, "dft_eV": 5.12, "difference_as_percent_of_the_gap": 1.3}}, "formation_energy_from_the_elements_in_mid_gap": {"VASP_eV": -3.85, "dft_eV": -3.94, "difference_as_percent": -2.4}, "search_by_charge": {"+3": "It found no state more than 0.05 eV lower.", "+2": "It found no state more than 0.05 eV lower.", "+1": "It found a state 0.22 eV below its first run, with opposed moments and no net spin."}}, "g0w0": {"method": "Our DFT code ran G₀W₀ from r²SCAN, without spin–orbit coupling, on the host's own cell, with a k-mesh of 3×3×3, and on the defect's closed shells, with the supercell's 80 sites and one k-point. A closed shell's quasiparticle gives the level with the atoms held, and our own code corrects that for the cell's size, taking its charge as a point. VASP's energy of the relaxation that follows is added where an electron leaves, and subtracted where one arrives. A level that takes several electrons at once is the mean of its steps. These levels weren't converged in the cell's size or checked against measurements, and a d or f level can depend strongly on the functional from which G₀W₀ starts.", "host's_gap_eV": 5.8, "levels": {"(+3/+2)": {"r²SCAN's_level_as_percent_of_HSE06's_gap": 57, "doubt": "Our DFT code warned of this quasiparticle, or it mixes several of r²SCAN's orbitals.", "G₀W₀'s_level_above_its_valence_band_eV": 2.94, "as_percent_of_its_gap": 51, "steps": [{"from_charge": 3, "to_charge": 2, "G₀W₀'s_level_with_the_atoms_held_eV": 3.77, "r²SCAN's_relaxation_energy_eV": 0.72, "change_in_a_larger_supercell_eV": -0.11}]}, "(+2/+1)": {"r²SCAN's_level_as_percent_of_HSE06's_gap": 93, "doubt": "Our DFT code warned of this quasiparticle, or it mixes several of r²SCAN's orbitals.", "G₀W₀'s_level_above_its_valence_band_eV": 5.26, "as_percent_of_its_gap": 91, "steps": [{"from_charge": 1, "to_charge": 2, "G₀W₀'s_level_with_the_atoms_held_eV": 4.92, "r²SCAN's_relaxation_energy_eV": 0.43, "change_in_a_larger_supercell_eV": -0.09}]}}}}, "HSE06": {"method": {"name": "HSE06 supercell at one k-point, with the atoms relaxed from where r²SCAN left them after a search in PBEsol, and corrected for its size, with r²SCAN's changes of energy in a larger supercell of 190 atoms", "program": "Our DFT code, after the semilocal runs in VASP 6.6.1, with our own scripts for the search, the relaxations and the size correction", "known_error": "Levels of a 4f shell weren't checked against measurement. In r²SCAN, Eu's lay 1.1 and 2.9 eV nearer the valence band, in two crystals, than an empirical model of spectra puts them."}, "values": {"host_band_gap_eV": 5.43, "stable_charges": [3, 2, 1, 0], "further_charges_may_be_stable": true, "transition_levels": [{"charges": "+3/+2", "above_valence_band_eV": 2.87, "below_conduction_band_eV": 2.55}, {"charges": "+2/+1", "above_valence_band_eV": 5.05, "below_conduction_band_eV": 0.38, "doubt": "One of its states may have a widely spread carrier, so it is less sure"}, {"charges": "+1/0", "above_valence_band_eV": null, "below_conduction_band_eV": null}], "capture_of_a_carrier": {"charge_before": 2, "captures": "hole", "zero_phonon_line_eV": 2.87, "relaxation_energy_eV": 1.02, "mean_phonon_energy_meV": 69, "huang_rhys_factor": 14.8, "classical_barrier_to_nonradiative_capture_eV": 0.84, "emission_peak_if_radiative_eV": 1.85, "emission_width_at_300_K_eV": 0.67}}}, "DD-RSH-CAM": {"method": {"name": "DD-RSH-CAM supercell at one k-point, with the atoms relaxed from where r²SCAN left them after a search in PBEsol, and corrected for its size, with r²SCAN's changes of energy in a larger supercell of 190 atoms", "program": "Our DFT code, after the semilocal runs in VASP 6.6.1, with our own scripts for the search, the relaxations and the size correction", "known_error": "Levels of a 4f shell weren't checked against measurement. In r²SCAN, Eu's lay 1.1 and 2.9 eV nearer the valence band, in two crystals, than an empirical model of spectra puts them."}, "values": {"host_band_gap_eV": 6.54, "stable_charges": [3, 2, 1, 0], "further_charges_may_be_stable": true, "transition_levels": [{"charges": "+3/+2", "above_valence_band_eV": 3.74, "below_conduction_band_eV": 2.8}, {"charges": "+2/+1", "above_valence_band_eV": 5.85, "below_conduction_band_eV": 0.69}, {"charges": "+1/0", "above_valence_band_eV": null, "below_conduction_band_eV": null}], "capture_of_a_carrier": {"charge_before": 2, "captures": "hole", "zero_phonon_line_eV": 3.74, "relaxation_energy_eV": 1.17, "mean_phonon_energy_meV": 71, "huang_rhys_factor": 16.4, "classical_barrier_to_nonradiative_capture_eV": 1.43, "emission_peak_if_radiative_eV": 2.58, "emission_width_at_300_K_eV": 0.72}}}}, "agreement": "The functionals r²SCAN, HSE06 and DD-RSH-CAM agree that this defect can turn positive (a donor level), and that it is stable at a charge of +3, +2, +1 and 0. A level counts here however deep it is, and needn't dope the crystal. Further charges may be stable in each. Of the levels that can be compared, (+3/+2) differs most: r²SCAN, HSE06 and DD-RSH-CAM put it 57%, 53% and 57% of the way up their gaps, and differ by 4% of the gap. Levels that aren't settled in r²SCAN, HSE06 and DD-RSH-CAM are left out of this comparison, and may differ more. These results aren't independent: the hybrids start from r²SCAN's structures and spins, or from each other's, and try no other charge, and r²SCAN takes HSE06's band edges.", "formation_energy_from_the_elements_in_mid_gap": {"about": "The guest comes from its element at 0 K, and any atom that it replaces returns to its own, so no compound limits their chemical potentials. The Fermi level is in the middle of HSE06's gap, and each method has its own lowest charge there. The elements have r²SCAN's structures and magnetic orders in each method, but for weak moments and moves worth under 0.05 eV, and any change that r²SCAN found in a larger supercell is added in each. Unless it's noted otherwise, the r²SCAN and rev-vdW-DF2 values are VASP's, shifted by our DFT code's difference from it on single points in r²SCAN. The HSE06 value comes from the same code and supercells as its levels, with no dispersion forces. The rev-vdW-DF2 value comes from single points in VASP on r²SCAN's structures and spins, at each charge within 0.5 eV of the lowest in r²SCAN. HSE06's and rev-vdW-DF2's formation energies haven't been checked against measurements. HSE06's value rests on elemental Ce, and a hybrid is poorly suited to a metal with partly filled d bands.", "r²SCAN": {"program": "VASP, shifted towards our DFT code", "charge": 3, "energy_eV": -3.94}, "HSE06": {"program": "our DFT code", "charge": 3, "energy_eV": -4.54, "by_charge_with_fermi_level_at_valence_band_top_eV": {"+3": -12.68, "+2": -9.8, "+1": -4.75}}, "rev-vdW-DF2": {"program": "VASP, shifted towards our DFT code", "charge": 3, "energy_eV": -3.52}, "agreement": {"on_the_sign": "they agree", "spread_eV": 1.02, "spread_as_percent_of_the_mean_size": 26}}, "explaining_quantities": {"about": "These are for the first supercell, and the charges that came out stable, except those whose energy is only an estimate. Each functional relaxes from the last one's structure, and stops once it's predicted to gain under 8 meV more (16 in r²SCAN, after its first step), so distances may be a few hundredths of an Å off its own minimum, or still the last one's. One k-point can split bonds that should be equal, by as much as 6% for a soft centre in a narrow gap, and so a splitting of that size doesn't show a real distortion. A guest's move off its site may be false too. Orbitals are Kohn–Sham ones at the supercell's one k-point, which misses the band edges, and count from that functional's own valence-band top with no correction for the cell's charge, so they aren't transition levels. The nearest atoms needn't all be bonded.", "host_band_edges_on_r²SCAN's_structure_with_the_mean_potentials_aligned": {"r²SCAN": {"valence_band_top_eV": 0.0, "conduction_band_bottom_eV": 4.33}, "HSE06": {"valence_band_top_eV": -0.72, "conduction_band_bottom_eV": 4.71}}, "host_static_permittivity_in_r²SCAN_principal_values": [34.2, 39.5, 39.5], "r²SCAN": {"moments_and_shares": "within VASP's atomic spheres", "nearest_atoms_of_the_replaced_atom_Å": {"O": [2.03, 2.03, 2.03, 2.27, 2.28, 2.28]}, "by_charge": {"+3": {"nearest_atoms_Å": {"O": [2.15, 2.16, 2.16, 2.47, 2.48, 2.48]}, "guest_off_its_site_Å": 0.45, "largest_move_of_a_host_atom_Å": 0.22, "the_cell's_moment_μB": 0, "highest_filled_orbital": {"eV": -0.05, "percent_on_the_guest": 2}, "lowest_empty_orbital": {"eV": 2.19, "percent_on_the_guest": 97}}, "+2": {"nearest_atoms_Å": {"O": [2.23, 2.24, 2.24, 2.57, 2.57, 2.58, 2.76, 2.76, 2.77]}, "guest_off_its_site_Å": 0.52, "largest_move_of_a_host_atom_Å": 0.31, "the_cell's_moment_μB": 1, "moment_on_the_guest_μB": 0.85, "highest_filled_orbital": {"eV": 3.49, "percent_on_the_guest": 89}, "lowest_empty_orbital": {"eV": 4.35, "percent_on_the_guest": 3}}, "+1": {"nearest_atoms_Å": {"O": [2.23, 2.24, 2.24, 2.64, 2.65, 2.65, 2.67, 2.67, 2.69]}, "guest_off_its_site_Å": 0.62, "largest_move_of_a_host_atom_Å": 0.33, "the_cell's_moment_μB": 0, "highest_filled_orbital": {"eV": 4.09, "percent_on_the_guest": 47}, "lowest_empty_orbital": {"eV": 4.39, "percent_on_the_guest": 13}}}}, "HSE06": {"moments_and_shares": "Hirshfeld's and Voronoi's, in our DFT code", "nearest_atoms_of_the_replaced_atom_Å": {"O": [2.04, 2.04, 2.05, 2.28, 2.28, 2.29]}, "by_charge": {"+3": {"nearest_atoms_Å": {"O": [2.14, 2.14, 2.14, 2.46, 2.47, 2.47]}, "guest_off_its_site_Å": 0.44, "largest_move_of_a_host_atom_Å": 0.21, "the_cell's_moment_μB": 0, "highest_filled_orbital": {"eV": -0.05, "percent_on_the_guest": 1}, "lowest_empty_orbital": {"eV": 3.95, "percent_on_the_guest": 92}}, "+2": {"nearest_atoms_Å": {"O": [2.24, 2.24, 2.24, 2.57, 2.57, 2.58, 2.76, 2.76, 2.76]}, "guest_off_its_site_Å": 0.51, "largest_move_of_a_host_atom_Å": 0.3, "the_cell's_moment_μB": 1, "moment_on_the_guest_μB": 0.95, "highest_filled_orbital": {"eV": 3.03, "percent_on_the_guest": 92}, "lowest_empty_orbital": {"eV": 5.51, "percent_on_the_guest": 1}}, "+1": {"nearest_atoms_Å": {"O": [2.24, 2.24, 2.25, 2.6, 2.61, 2.62, 2.67, 2.69, 2.74]}, "guest_off_its_site_Å": 0.56, "largest_move_of_a_host_atom_Å": 0.32, "the_cell's_moment_μB": 0, "moment_on_the_guest_μB": 0.93, "highest_filled_orbital": {"eV": 4.9, "percent_on_the_guest": 1}, "lowest_empty_orbital": {"eV": 5.54, "percent_on_the_guest": 1}}}}, "DD-RSH-CAM": {"moments_and_shares": "Hirshfeld's and Voronoi's, in our DFT code", "nearest_atoms_of_the_replaced_atom_Å": {"O": [2.06, 2.06, 2.06, 2.28, 2.29, 2.3]}, "by_charge": {"+3": {"nearest_atoms_Å": {"O": [2.13, 2.13, 2.13, 2.45, 2.46, 2.46]}, "guest_off_its_site_Å": 0.43, "largest_move_of_a_host_atom_Å": 0.22, "the_cell's_moment_μB": 0, "highest_filled_orbital": {"eV": -0.03, "percent_on_the_guest": 1}, "lowest_empty_orbital": {"eV": 6.33, "percent_on_the_guest": 62}}, "+2": {"nearest_atoms_Å": {"O": [2.24, 2.24, 2.26, 2.56, 2.58, 2.58, 2.76, 2.76, 2.77]}, "guest_off_its_site_Å": 0.49, "largest_move_of_a_host_atom_Å": 0.28, "the_cell's_moment_μB": 1, "moment_on_the_guest_μB": 0.98, "highest_filled_orbital": {"eV": 1.99, "percent_on_the_guest": 94}, "lowest_empty_orbital": {"eV": 6.65, "percent_on_the_guest": 0}}, "+1": {"nearest_atoms_Å": {"O": [2.24, 2.24, 2.26, 2.61, 2.61, 2.62, 2.65, 2.68, 2.73]}, "guest_off_its_site_Å": 0.54, "largest_move_of_a_host_atom_Å": 0.3, "the_cell's_moment_μB": 0, "moment_on_the_guest_μB": 0.97, "highest_filled_orbital": {"eV": 5.29, "percent_on_the_guest": 1}, "lowest_empty_orbital": {"eV": 6.69, "percent_on_the_guest": 0}}}}}, "structure": {"host": {"relaxed_in": "r²SCAN", "relaxed_by": "our DFT code", "cell": {"a": 5.137, "c": 13.801}, "sites": [["Li", "6a", 0, 0, 0], ["Ta", "6a", 0, 0, 0.2171], ["O", "18b", 0.0471, 0.3436, 0.286]], "starting_structure": "a measured one from the Crystallography Open Database"}, "defect_in_r²SCAN": {"supercell_vectors_Å": [[5.137, -8.898, 0.0], [-5.137, -8.898, 0.0], [-5.137, -2.966, -9.201]], "the_16_nearest_atoms_from_the_guest_by_charge_Å": {"+3": [["O", -1.11, 1.83, -0.24], ["O", -1.02, -1.88, -0.24], ["O", 2.14, 0.05, -0.25], ["O", 0.57, -1.42, 1.93], ["O", 0.95, 1.21, 1.94], ["O", -1.52, 0.22, 1.95], ["O", -1.57, -0.19, -2.33], ["O", 0.62, 1.45, -2.32], ["O", 0.96, -1.26, -2.33], ["O", -3.16, 0.03, -0.19], ["O", 1.57, -2.77, -0.18], ["O", 1.62, 2.74, -0.18], ["Ta", 2.72, 1.54, 1.14], ["Ta", -2.69, 1.58, 1.14], ["Ta", -0.02, -3.13, 1.14], ["Ta", 0.06, 3.13, -1.24]], "+2": [["O", -1.16, 1.9, -0.17], ["O", -1.06, -1.96, -0.17], ["O", 2.23, 0.06, -0.18], ["O", 0.58, -1.45, 2.04], ["O", 0.97, 1.22, 2.05], ["O", -1.54, 0.22, 2.06], ["O", -1.57, -0.2, -2.26], ["O", 0.62, 1.46, -2.26], ["O", 0.96, -1.27, -2.26], ["O", -3.16, 0.02, -0.11], ["O", 1.62, 2.74, -0.1], ["O", 1.58, -2.77, -0.1], ["Ta", 0.04, 3.11, -1.15], ["Ta", -2.71, -1.54, -1.15], ["Ta", -2.68, 1.57, 1.21], ["Ta", 2.69, -1.6, -1.15]], "+1": [["O", -1.03, -1.97, -0.08], ["O", 2.23, 0.06, -0.08], ["O", -1.16, 1.91, -0.06], ["O", -1.53, 0.2, 2.14], ["O", 0.61, -1.45, 2.13], ["O", 0.96, 1.23, 2.14], ["O", 0.65, 1.46, -2.15], ["O", -1.57, -0.19, -2.15], ["O", 0.98, -1.29, -2.15], ["O", -3.16, 0.03, 0.0], ["O", 1.65, 2.75, 0.0], ["O", 1.59, -2.79, 0.0], ["Ta", -2.68, -1.54, -1.07], ["Ta", 0.07, 3.09, -1.07], ["Ta", 0.02, -0.01, -3.3], ["Ta", 2.69, -1.59, -1.06]]}}}, "notes": {"on all the methods": ["Charges from +3 to −3 were calculated, in a supercell of 80 atoms whose images lie 10.3 Å apart. There, at one mean-value k-point, away from Γ, VASP relaxed 50 defect structures with PBEsol, and then, with r²SCAN, the best at each charge that the defect held. A relaxation stops, often at its first step in the second functional, once it is predicted to gain under 4 meV more in the first or 8 meV in the second (16 after its first step), and that gain is counted. One that runs out of steps may have up to 50 meV left. The size correction (after Kumagai and Oba) uses a static permittivity of 34 to 39 by axis. Of the structures in PBEsol, 16 began from random distortions, at charges of +3, +2, +1 and −1. Where PBEsol left other forms near the best there, the lowest few were relaxed in r²SCAN too. That stage found no clearly lower state that is counted.", "Only the nearest neighbours are listed, so longer bonds may be left out.", "Every value leaves out spin–orbit coupling, which in r²SCAN narrows the host's gap by 0.12 eV (3%).", "The host was relaxed with its symmetry kept. On a coarser k-mesh that both codes took, VASP's gap with the supercell's PAW files differs from our DFT code's in HSE06 by −0.098 eV (−1.8%), and in DD-RSH-CAM by −0.198 eV (−3.0%). The conduction-band bottom is set by our DFT code's gap, so depths below it from VASP's cells would change by as much against VASP's own.", "DD-RSH-CAM's share of exact exchange comes from the electronic permittivity in r²SCAN, and wasn't made self-consistent. Fitted to the screening in the random-phase approximation on r²SCAN's bands, its inverse range is 1.42 Å⁻¹.", "The search can still miss a lower structure. In 91 settled defects of a random sample, twelve further random starting structures at each charge that they held lowered the least energy at some Fermi level by over 0.1 eV in 11, in r²SCAN's first supercell. The median of those falls was 0.4 eV (17% of the gap), and the largest 1.9 eV. Counting unstable charges too, 27 of 424 states fell by over 0.1 eV. This record's values include no such further random structures.", "To scale any error here, 0.1 eV is 1.8% of this crystal's gap in HSE06. The tests and other runs of ours that the methods' notes cite mostly used earlier builds of the programs."], "on r²SCAN": ["At a charge of +1, r²SCAN in our DFT code has a state with opposed moments and no net spin that lies 0.22 eV lower on the same structure. It has a carrier in a wide orbital, which that functional's narrow gap favours, so it may be false.", "Aligned by the mean electrostatic potential, HSE06's valence-band top lies 0.72 eV below r²SCAN's, and its conduction-band bottom 0.38 eV above r²SCAN's, whose gap is 4.33 eV with the supercell's settings. Unless it is said below, a deep level stays put while those edges move, so its depth changes by that edge's shift.", "With r²SCAN, VASP also relaxed the states that are stable or nearly so in a larger supercell, of 190 atoms whose images lie 13.7 Å apart, and corrected them likewise. That changed their energies by +0.18 eV at +3, +0.07 eV at +2 and −0.02 eV at +1. The results include those changes, while the structures and the relaxation that follows a capture are the first cell's. Any other charge takes the change of the nearest one that was repeated. Counting from the valence-band top, the first cell alone gave (+3/+2) at 3.23 eV; (+2/+1) at 5.13 eV; (+1/0) not settled. A still larger cell might move (+3/+2) and the formation energy by up to as much again, either way.", "The level (+1/0) isn't settled: at a charge of 0, its electron might trap itself in so polar a crystal, and no distortion that would trap it was calculated. It isn't known whether the defect can turn negative.", "At a charge of +3, it has 6 O at 2.15 to 2.48 Å, where Li had 6 O at 2.04 to 2.28 Å, and lies 0.4 Å off the site. At a charge of +2, with one unpaired electron and 89% of the atoms' spin on one Ce, it has 6 O at 2.23 to 2.58 Å, where Li had 6 O at 2.04 to 2.28 Å, and lies 0.5 Å off the site. At a charge of +1, it has 9 O at 2.23 to 2.69 Å, where Li had 6 O at 2.04 to 2.28 Å, and lies 0.6 Å off the site.", "At a charge of +2 the defect can capture a hole from the valence-band top, which frees 3.12 eV. The atoms then move, by 1.5 amu^½ Å in mass-weighted distance, and give 0.85 eV to phonons, so the emission peaks at 2.27 eV. Of that relaxation, 0.42 eV is the correction for the cell's size, mostly for the ions' polarisation beyond it. The motion and its forces are only those within the cell. By the forces that set off that motion, the phonons' mean energy is 68 meV, and so the Huang–Rhys factor is 13. That makes the band 0.56 eV wide at half its height in the cold, and 0.61 eV at 300 K. The two states' parabolas cross 1.5 eV up, which is the classical barrier to capture without light. Any error in HSE06's gap passes into these energies. Stiff modes rule the phonons' mean energy, so the Huang–Rhys factor is a lower bound. This isn't the light of a transition within Ce's own d or f shells, which wasn't calculated. The hole is taken from its band's edge, though by this method it first traps itself in this crystal, by 0.79 eV, which would lower the zero-phonon line by as much. In our tests of an earlier version of this method in GaN, emission peaks were 0.15 to 0.9 eV too low, or 4 to 26% of its gap.", "Where Ce has a partly filled d or f shell, its levels are less sure, since r²SCAN misplaces such a shell. Spin–orbit coupling is left out, though it is strong in the f shell of Ce.", "These further numbers aren't settled. A state at a charge of −1 isn't counted, since a carrier is too loosely held for this method to be trusted on its energy. A state at a charge of 0 isn't counted, since some of the charge is in a band. If they are counted, then by r²SCAN's own states, at +3, +2, +1, 0, −1 and −3, (+1/−1) lies 0.01 eV below the conduction-band bottom, and (+1/0) lies 0.11 eV inside the conduction band. A carrier in a wide orbital is counted from its band edge there, and moves with it from r²SCAN to HSE06. The energy of so spread an electron depends on the cell. At its one k-point, the perfect crystal's lowest empty level lies 0.13 eV above the conduction-band bottom.", "These numbers aren't settled, and are only for information. With the Fermi level at the valence-band top, the formation energy came out at 3.32 eV or less at a charge of 0. A bound isn't a run's energy, but that of the next charge with a weakly bound carrier added.", "O₂ is taken as no richer than at 1000 K and 1 bar, and all else is at 0 K. With the Fermi level less than 3.57 eV above the valence-band top its energy is below zero, so it would form until it had pushed the Fermi level back.", "In such a compound of Ta, HSE06's gap may be too wide as well as too narrow, and the levels' depths err with it. The edges' error also passes into the formation energies of charged states, and of those with a shallow or localised carrier.", "The chemical potentials rest on energies at 0 K in r²SCAN, by our DFT code, of the elements, the host and any competing phases, each relaxed within its symmetry and searched for lower magnetic states in small cells. Those phases were picked from lists of known and predicted crystals by earlier calculations and learned potentials' estimates, so one may have been missed. Unmeasured cells that seem to be only the host with a little of the guest weren't counted.", "The formation energy depends only on the difference between the two chemical potentials, and other pairs may give the same.", "The potentials depend on a compound of which our lists have no measured structure. If it isn't really so stable, the defect would usually cost less."], "on HSE06": ["Our DFT code then relaxed the perfect cell and four of the defect's structures in HSE06, on the same lattice. The perfect cell's atoms moved by up to 0.02 Å, which gained 0.08 eV, and the defect's structures were given the same moves beforehand. The valence-band top and the gap of 5.43 eV are HSE06's by our DFT code for the crystal's own cell, whose atoms were relaxed likewise, but on a k-mesh and with its symmetry kept. That narrowed the gap by 0.01 eV.", "A carrier is widely spread in the hybrid. Such an electron's level is less sure, and for interstitial 3d metals in Si has come out too shallow.", "At each structure's end our DFT code searched for a lower electronic state, with the net spin free. The atoms were held in that search, so it can miss a state that is lower only once they have moved. At a charge of +1 the state that counts is that search's, with opposed moments and no net spin, and lies 0.81 eV below the state with no net spin from which the search began, which is part of its gain on relaxing.", "With r²SCAN, VASP also relaxed the states that are stable or nearly so in a larger supercell, of 190 atoms whose images lie 13.7 Å apart, and corrected them likewise. That changed their energies by +0.18 eV at +3, +0.07 eV at +2 and −0.02 eV at +1. HSE06 wasn't run in that cell, and its energies at those charges are given the same changes. A still larger cell might move a level by up to as much again, either way. Any other charge takes the change of the nearest one that was repeated.", "As the Fermi level rises through the gap, the defect's charge goes from +3 to +2, then +1, then 0. (+3/+2) lies 2.87 eV above the valence-band top and 2.55 eV below the conduction-band bottom. (+2/+1) lies 5.05 eV above the valence-band top and 0.38 eV below the conduction-band bottom. (+1/0) isn't settled: at a charge of 0, its electron might trap itself in so polar a crystal, and no distortion that would trap it was calculated. It isn't known whether the defect can turn negative.", "Counting from the valence-band top, the study from r²SCAN's energies, in HSE06's gap of 5.44 eV on r²SCAN's structure, has (+3/+2) at 3.12 eV; (+2/+1) at 5.04 eV; (+1/0) not settled.", "At a charge of +3, it has 6 O at 2.14 to 2.47 Å, where Li had 6 O at 2.05 to 2.29 Å, and lies 0.4 Å off the site. At a charge of +2, with one unpaired electron and 96% of the atoms' spin on one Ce, it has 6 O at 2.24 to 2.58 Å, where Li had 6 O at 2.05 to 2.29 Å, and lies 0.5 Å off the site. At a charge of +1, it has 8 O at 2.24 to 2.69 Å, where Li had 6 O at 2.05 to 2.29 Å, and lies 0.6 Å off the site.", "The defect's own relaxation in HSE06 gained 0.05 eV at +3, 0.01 eV at +2 and 0.87 eV at +1. At a charge of +1 a carrier has a wide orbital, which in so small a cell gains up to 0.16 eV too much by exchange with itself, so it may be bound that much less.", "At a charge of +2 the defect can capture a hole from the valence-band top, which frees 2.87 eV. The atoms then move, by 1.6 amu^½ Å in mass-weighted distance, and give 1.02 eV to phonons, so the emission peaks at 1.85 eV. Of that relaxation, 0.42 eV is the correction for the cell's size, mostly for the ions' polarisation beyond it. The motion and its forces are only those within the cell. By the forces that set off that motion, the phonons' mean energy is 69 meV, and so the Huang–Rhys factor is 15. That makes the band 0.62 eV wide at half its height in the cold, and 0.67 eV at 300 K. The two states' parabolas cross 0.84 eV up, which is the classical barrier to capture without light. Any error in HSE06's gap passes into these energies. Stiff modes rule the phonons' mean energy, so the Huang–Rhys factor is a lower bound. This isn't the light of a transition within Ce's own d or f shells, which wasn't calculated. This hybrid's light, as it's calculated here, wasn't checked against measurement.", "Where Ce has a partly filled d or f shell, its levels are less sure, since its starting structures and spins come from semilocal functionals, and a hybrid too can misplace such a shell. Spin–orbit coupling is left out, though it is strong in the f shell of Ce.", "These further numbers aren't settled. A state at a charge of −1 isn't counted, since a carrier is held only weakly or loosely, and a distortion that wasn't calculated might trap it. If it is counted, then by HSE06's own states, at +3, +2, +1 and −1, the uncounted state at a charge of −1 misses being stable by 0.55 eV. The energy of so spread an electron depends on the cell. At its one k-point, the perfect crystal's lowest empty level lies 0.20 eV above the conduction-band bottom, and the electron gains up to 0.16 eV by exchange with itself.", "In such a compound of Ta, HSE06's gap may be too wide as well as too narrow, and the levels' depths err with it."], "on DD-RSH-CAM": ["Our DFT code then relaxed the perfect cell and four of the defect's structures in DD-RSH-CAM, on the same lattice. The perfect cell's atoms moved by up to 0.04 Å, which gained 0.30 eV, and the defect's structures were given the same moves beforehand. The valence-band top and the gap of 6.54 eV are DD-RSH-CAM's by our DFT code for the crystal's own cell, whose atoms were relaxed likewise, but on a k-mesh and with its symmetry kept. That narrowed the gap by 0.01 eV. DD-RSH-CAM's share of exact exchange falls from 100% at short range to 22% at long range, which is the inverse of the crystal's electronic permittivity, and is half way between at 0.3 Å. Where a band edge is made of d levels whose shell isn't full, DD-RSH-CAM's gap can be far too wide: by 1 to 3 eV in the monoxides from MnO to NiO (Liu et al., 2020, J. Phys.: Condens. Matter 32, 015502). In our tests it is 0.7 eV too wide in TiO₂, whose shell is empty, and in LiCoO₂, whose cobalt has no moment, it is 6.5 eV where HSE06 gives 4.2.", "At each structure's end our DFT code searched for a lower electronic state, with the net spin free. The atoms were held in that search, so it can miss a state that is lower only once they have moved. At a charge of +1 the state that counts is that search's, with opposed moments and no net spin, and lies 1.61 eV below the state with no net spin from which the search began, which is part of its gain on relaxing.", "With r²SCAN, VASP also relaxed the states that are stable or nearly so in a larger supercell, of 190 atoms whose images lie 13.7 Å apart, and corrected them likewise. That changed their energies by +0.18 eV at +3, +0.07 eV at +2 and −0.02 eV at +1. DD-RSH-CAM wasn't run in that cell, and its energies at those charges are given the same changes. A still larger cell might move a level by up to as much again, either way. Any other charge takes the change of the nearest one that was repeated.", "As the Fermi level rises through the gap, the defect's charge goes from +3 to +2, then +1, then 0. (+3/+2) lies 3.74 eV above the valence-band top and 2.80 eV below the conduction-band bottom. (+2/+1) lies 5.85 eV above the valence-band top and 0.69 eV below the conduction-band bottom. (+1/0) isn't settled: at a charge of 0, its electron might trap itself in so polar a crystal, and no distortion that would trap it was calculated. It isn't known whether the defect can turn negative.", "Counting from the valence-band top, the study from r²SCAN's energies, in HSE06's gap of 5.4 eV, has (+3/+2) at 3.12 eV; (+2/+1) at 5.04 eV; (+1/0) not settled. That puts (+3/+2) 2.32 eV and (+2/+1) 0.39 eV below HSE06's conduction-band bottom.", "At a charge of +3, it has 6 O at 2.13 to 2.46 Å, where Li had 6 O at 2.06 to 2.29 Å, and lies 0.4 Å off the site. At a charge of +2, with one unpaired electron and 98% of the atoms' spin on one Ce, it has 6 O at 2.24 to 2.58 Å, where Li had 6 O at 2.06 to 2.29 Å, and lies 0.5 Å off the site. At a charge of +1, it has 8 O at 2.24 to 2.68 Å, where Li had 6 O at 2.06 to 2.29 Å, and lies 0.5 Å off the site.", "The defect's own relaxation in DD-RSH-CAM gained 0.13 eV at +3, 0.04 eV at +2 and 1.78 eV at +1.", "At a charge of +2 the defect can capture a hole from the valence-band top, which frees 3.74 eV. The atoms then move, by 1.6 amu^½ Å in mass-weighted distance, and give 1.17 eV to phonons, so the emission peaks at 2.58 eV. Of that relaxation, 0.43 eV is the correction for the cell's size, mostly for the ions' polarisation beyond it. The motion and its forces are only those within the cell. By the forces that set off that motion, the phonons' mean energy is 71 meV, and so the Huang–Rhys factor is 16. That makes the band 0.68 eV wide at half its height in the cold, and 0.72 eV at 300 K. The two states' parabolas cross 1.4 eV up, which is the classical barrier to capture without light. Any error in DD-RSH-CAM's gap passes into these energies. Stiff modes rule the phonons' mean energy, so the Huang–Rhys factor is a lower bound. This isn't the light of a transition within Ce's own d or f shells, which wasn't calculated. This hybrid's light, as it's calculated here, wasn't checked against measurement.", "Where Ce has a partly filled d or f shell, its levels are less sure, since its starting structures and spins come from semilocal functionals, and a hybrid too can misplace such a shell. Spin–orbit coupling is left out, though it is strong in the f shell of Ce.", "These further numbers aren't settled. A state at a charge of −1 isn't counted, since a carrier is held only weakly or loosely, and a distortion that wasn't calculated might trap it. If it is counted, then by DD-RSH-CAM's own states, at +3, +2, +1 and −1, the uncounted state at a charge of −1 misses being stable by 0.84 eV. The energy of so spread an electron depends on the cell. At its one k-point, the perfect crystal's lowest empty level lies 0.23 eV above the conduction-band bottom, and the electron gains up to 0.41 eV by exchange with itself."]}, "run_times": ["HSE06 single point, with a search for lower states, in our DFT code, 2 runs (80 atoms): 212 to 482 s each on 8 vCPUs (AMD EPYC).", "HSE06 relaxation, with a search for lower states, in our DFT code, 5 runs (80 atoms): 239 to 6,980 s each on 8 vCPUs (AMD EPYC, Intel Xeon).", "HSE06 band edges of the host in our DFT code (10 atoms): 16 s on 16 vCPUs (AMD EPYC).", "HSE06 relaxation of the host's own cell in our DFT code (10 atoms): 72 s on 8 vCPUs (Intel Xeon).", "HSE06 band edges of the host in our DFT code (10 atoms): 183 s on 8 vCPUs (Intel Xeon).", "DD-RSH-CAM single point, with a search for lower states, in our DFT code, 2 runs (80 atoms): 325 to 613 s each on 8 vCPUs (AMD EPYC).", "DD-RSH-CAM relaxation, with a search for lower states, in our DFT code, 5 runs (80 atoms): 610 to 11,754 s each on 8 vCPUs (AMD EPYC).", "DD-RSH-CAM band edges of the host in our DFT code (10 atoms): 32 s on 16 vCPUs (AMD EPYC).", "DD-RSH-CAM relaxation of the host's own cell in our DFT code (10 atoms): 115 s on 8 vCPUs (AMD EPYC).", "DD-RSH-CAM band edges of the host in our DFT code (10 atoms): 120 s on 8 vCPUs (AMD EPYC).", "HSE06 single point of a reference in our DFT code, 2 runs (1 atoms): 10 to 25 s each on 8 vCPUs (AMD EPYC).", "r²SCAN single point, with a search for lower states, in our DFT code, 4 runs (80 atoms): 60 to 313 s each on 8 vCPUs (AMD EPYC, Intel Xeon).", "r²SCAN single point of a reference in our DFT code, 2 runs (1 atoms): 3 s each on 8 vCPUs (AMD EPYC).", "G₀W₀ of the host in our DFT code (10 atoms): 7 s on 16 vCPUs (AMD EPYC).", "G₀W₀ of a doped supercell in our DFT code, 2 runs (80 atoms): 75 to 99 s each on 16 vCPUs (AMD EPYC)."]}